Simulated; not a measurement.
{"formula": "YSc2N3", "space_group": "P-3m1", "property": "point defect", "of": {"defect": "Y on Sc's site"}, "method": {"name": "r²SCAN supercell at one k-point, searched from several starting structures in PBEsol, relaxed in VASP, given its energies by single points in our DFT code, corrected for its size, and set against HSE06's band edges", "program": "VASP 6.6.1 for the supercells' structures, with our DFT code for their energies, our DFT code for the band edges and the permittivity, and pydefect 0.10.1 for the correction", "known_error": "This sort of defect wasn't checked systematically, but donors' levels deeper than 0.1 eV were 0.4 eV from measured ones on average, and anion vacancies' 0.6 eV; formation energies were 0.5 eV off for Schottky and Frenkel pairs, nearly all in halides, and a like calculation of neutral oxygen vacancies was 0.8 eV off. All those tests but the oxygen vacancies' had VASP's energies for the supercells, and not our DFT code's. The cells weren't relaxed again in our DFT code, which would usually change the energies only slightly."}, "notes": ["An electron that might trap itself beside it wasn't sought. Only the nearest neighbours are listed, so longer bonds may be left out."], "caution": "Some of these results are doubtful; see the notes after them.", "structure": {"cell": {"a": 3.278, "c": 8.029}, "sites": [["Y", "1a", 0, 0, 0], ["Sc", "2d", "1/3", "2/3", 0.3404], ["N", "1b", 0, 0, 0.5], ["N", "2d", "1/3", "2/3", 0.8198]], "relaxed_in": "r²SCAN", "starting_structure": "a calculated one from the Open Quantum Materials Database"}, "values": {"host_band_gap_eV": 0.91, "stable_charges": [0], "transition_levels": [], "formation_energy_with_fermi_level_at_valence_band_top_eV": {"0": 0.23}, "formation_energy_with_fermi_level_in_mid_gap_eV": 0.23, "growth_for_these_energies": {"favours_the_defect": "most", "chemical_potentials_from_elements_at_0_K_eV": {"Y": 0.0, "Sc": -0.44}, "in_equilibrium_with": ["the phases into which the crystal would decompose, in its place", "solid ScN from the Materials Project", "solid YN from the Materials Project"]}}, "ground_state": {"method": "r²SCAN", "program": "our DFT code", "energy_above_hull_meV_per_atom": 54, "magnetic_order": "none"}, "notes_on_the_results": {"notes": ["Charges from +2 to −2 were calculated, in a supercell of 54 atoms whose images lie 9.8 Å apart. There, at one mean-value k-point, away from Γ, VASP relaxed 14 defect structures with PBEsol, and then, with r²SCAN, the best at each charge that the defect held. A relaxation stops, often at its first step in the second functional, once it is predicted to gain under 4 meV more in the first or 8 meV in the second, and that gain is counted. One that runs out of steps may have up to 50 meV left. The size correction (after Kumagai and Oba) uses a static permittivity of 59.", "Aligned by the mean electrostatic potential, HSE06's valence-band top lies 0.42 eV below r²SCAN's, and its conduction-band bottom 0.13 eV above r²SCAN's, whose gap is 0.36 eV with the supercell's settings. Unless it is said below, a deep level stays put while those edges move, so its depth changes by that edge's shift.", "The formation energies and levels are from single points in our DFT code with r²SCAN, at the same k-point, on the structures that VASP relaxed: the perfect cell's and the defect's at a charge of 0. The elements' energies are our DFT code's too, as the chemical potentials are. The structures, the spins and the orbitals that decide which states count are VASP's. So are r²SCAN's own gap and band edges above.", "The defect is neutral at every Fermi level, with no level in the gap.", "At a charge of 0, it has 6 N at 2.35 Å, where Sc had 6 N at 2.29 Å.", "These energies put the crystal 54 meV per atom above its competing phases of other formulas, so it is taken as level with them, which narrows the chemical potentials' range or fixes them.", "N₂ is taken as no richer than at 1000 K and 1 bar, and all else is at 0 K. No growth is in equilibrium with so unstable a crystal. Its own atoms' chemical potentials are on average 0.05 eV higher than those that are used, and one element's may be many times that, which would shift the formation energies, but not the levels.", "The remaining notes are on the crystal's structure and ground state.", "In r²SCAN, a gap as narrow as this crystal's is often half the real one, or less."]}, "run_times": {"this_property": ["Our DFT code, r²SCAN single point, 3 runs: from 7 s (6 atoms, 144 k-points) to 33 s (54 atoms, 1 k-point) on 4 vCPUs (Intel Xeon), summing to 60 s.", "Our DFT code, HSE06 single point with band energies (6 atoms, 243 k-points, bands at 1 k-point): 19 s on 16 vCPUs (AMD EPYC).", "Our DFT code, r²SCAN single point with band energies (6 atoms, 243 k-points, bands at 4 k-points): 4 s on 4 vCPUs (Intel Xeon 6975P-C).", "Our DFT code, r²SCAN DFPT Γ-point phonons, permittivity and Born charges with their ground state (6 atoms, 400 k-points, 1,176-point k-mesh for the density and further k-points of its own for the field's response): 26 s on 16 vCPUs (AMD EPYC).", "pydefect, finite-size charge corrections, 11 runs: 2 to 4 s each on 4 vCPUs (Intel Xeon), summing to 25 s.", "Its runs, timed or not, include those on the perfect crystal, and any on an element, but not those behind its hull of competing phases."]}}